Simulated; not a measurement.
{"formula": "W3Te4Se2", "space_group": "P-6m2", "property": "spin–orbit splittings at the band edges", "method": {"name": "r²SCAN with spin–orbit coupling", "program": "dft", "known_error": "In our tests on 11 semiconductors with no atom heavier than tellurium, r²SCAN's split-off energies were typically 5% under the measured ones (in Carrier and Wei, arXiv:cond-mat/0403409), while its gaps are usually too narrow, and its spin splittings have had only one test against measurement (Sakano et al., arXiv:1205.3005)."}, "notes": ["The bands, and so the gap, were made self-consistent with spin–orbit coupling, with no atom moved.", "The remaining notes are on the crystal's structure and ground state.", "The ground state's two gaps alone don't show whether spin–orbit coupling has inverted the bands.", "With spin–orbit coupling a gap in r²SCAN+rVV10 is usually too narrow, unless the bands are inverted, so it needn't be nearer the real one than the gap without."], "caution": "Some of these results are doubtful; see the notes after them.", "structure": {"cell": {"a": 3.451, "c": 21.527}, "sites": [["W", "1a", 0, 0, 0], ["W", "2h", "1/3", "2/3", 0.3166], ["Te", "2g", 0, 0, 0.2314], ["Te", "2g", 0, 0, 0.4018], ["Se", "2h", "1/3", "2/3", 0.075]], "relaxed_in": "r²SCAN+rVV10", "starting_structure": "a calculated one from the Alexandria database"}, "values": {"r²SCAN_gap_without_the_coupling_eV": 0.45, "r²SCAN_gap_with_the_coupling_eV": 0.18, "valence_top_at": "H", "conduction_bottom_at": "H", "valence_spin_splitting_meV": 470, "conduction_spin_splitting_meV": 18}, "ground_state": {"method": "r²SCAN+rVV10", "program": "dft", "energy_above_hull_meV_per_atom": 62, "magnetic_order": "none"}, "notes_on_the_results": {"notes": ["In so narrow a gap the coupling may have inverted the bands, which this calculation doesn't check.", "Without the coupling, neither edge is a threefold level that lies clear of the other bands, so no split-off energy is given.", "Spins at the valence edge: the next level's spin isn't opposed to the edge's. The edge and the nearest level with an opposed spin lie 470 meV apart, with their spins along [0 0 1]. The edge is a valley away from the k-points at which time reversal makes them meet, so it has no linear coefficient.", "Spins at the conduction edge: the band's two branches lie 18 meV apart, with their spins along [0 0 1]. The edge is a valley away from the k-points at which time reversal makes them meet, so it has no linear coefficient.", "The remaining notes are on the crystal's structure and ground state.", "In r²SCAN+rVV10, a gap as narrow as this crystal's is often half the real one, or less."]}, "run_times": {"this_property": ["r²SCAN single point, 2 runs (9 atoms): 11 s (98 k-points) and 19 s (242 k-points) on 4 vCPUs (AMD EPYC).", "r²SCAN single point with band energies, 2 runs (9 atoms, 162 k-points): 17 s (bands at 18 k-points) and 29 s (bands at 80 k-points) on 4 vCPUs (AMD EPYC).", "r²SCAN+SOC single point with band energies (9 atoms, 128 k-points, with a search for the band edges over many further k-points): 30 s on 16 vCPUs (AMD EPYC).", "Together these used 13 vCPU-minutes."]}}